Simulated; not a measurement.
{"formula": "SrTeSe2", "space_group": "Cmc2_1", "property": "relaxed structure and formation energy", "method": {"name": "r²SCAN+rVV10", "program": "dft"}, "notes": ["The values with spin–orbit coupling rest on a further run, with no atom moved. All the others leave it out.", "The hull is built from a list of measured and predicted phases of these elements, in the same method. Most of those were relaxed by a learned potential and then loosely by DFT, which in a few left the potential's cell as it was.", "The formation energy is relative to fcc Sr (ferromagnetic in r²SCAN+rVV10, unlike the real metal; the moments lower that metal by about 8 meV per Sr atom), trigonal Te and trigonal Se.", "Our list of phases has no other structure of this formula, so none was compared.", "Without spin–orbit coupling, a narrow gap in r²SCAN+rVV10 of a compound of Sb, Te, Hg or Tl can be too wide as well as too narrow."], "caution": "Some of these results are doubtful; see the notes after them.", "values": {"formation_energy_eV_per_atom": -1.154, "energy_above_hull_meV_per_atom": 63, "cohesive_energy_eV_per_atom": 3.62, "band_gap_eV": 0.52, "gap_is_direct": false, "least_direct_gap_eV": 0.66, "density_g_per_cm3": 4.95, "volume_Å3_per_atom": 31.27, "magnetic_order": "none", "formation_energy_with_spin_orbit_eV_per_atom": -1.152, "band_gap_with_spin_orbit_eV": 0.46, "least_direct_gap_with_spin_orbit_eV": 0.61, "dimensions_of_bonding": 3, "is_polar": true, "nearest_neighbours_Å": {"Te–Se": 2.59, "Sr–Se": 3.15}, "neighbours": {"Sr": "6 Se (2 at 3.15 and 4 at 3.17 Å) and 3 Te (1 at 3.49, 1 at 3.53 and 1 at 3.76 Å) [2 more Te at 4.10 Å]", "Te": "2 Se at 2.59 Å (96° apart) and 3 Sr (1 at 3.49, 1 at 3.53 and 1 at 3.76 Å)", "Se": "1 Te at 2.59 Å and 3 Sr (1 at 3.15 and 2 at 3.17 Å)"}, "lowest_mixture_of_other_formulas": [{"formula": "SrTeSe3", "space_group": "P2_12_12_1", "share_of_atoms": 0.625, "formation_energy_eV_per_atom": -0.992, "structure_is_by_analogy": true}, {"formula": "SrSe", "space_group": "Fm-3m", "share_of_atoms": 0.25, "formation_energy_eV_per_atom": -2.388, "structure_is_from": "the Materials Project"}, {"formula": "Te", "share_of_atoms": 0.125}], "energy_above_that_mixture_meV_per_atom": 63}, "structure": {"cell": {"a": 8.001, "b": 8.857, "c": 7.06}, "sites": [["Sr", "4a", 0, 0.152, 0], ["Te", "4a", 0, 0.246, 0.48], ["Se", "8b", 0.2403, 0.1056, 0.6514]], "relaxed_in": "r²SCAN+rVV10", "before_relaxation": {"source": "a calculated one from the Alexandria database", "space_group": "Cmc2_1", "cell": {"a": 7.904, "b": 9.184, "c": 7.204}, "sites": [["Sr", "4a", 0, 0.1393, 0], ["Te", "4a", 0, 0.2433, 0.4672], ["Se", "8b", 0.2455, 0.1159, 0.6532]]}}, "notes_on_the_results": {"notes": ["DFT reaches this structure both by itself and after a learned potential has taken the relaxation's first steps. No distortion of lower symmetry was looked for, except any that an order of spins or orbitals brings, so the crystal may be unstable against one.", "With a gap as narrow as this crystal's, r²SCAN+rVV10 can put the wrong valley lowest, as it does in Ge.", "Through its 6 Se, Sr shares edges with 2 Sr, and corners with 8 Sr (Sr–Se–Sr 125 to 140°). That count leaves out Te.", "No moments survive from a start with parallel spins.", "The band gap is indirect, from a point near k = (0.86, 0, 0) to a point near k = (0, 0.32, 0). The least direct gap lies at a point near k = (0, 0.87, 0). Here k is in the reciprocal axes of the conventional cell."], "on_the_method": {"known_error": "On compounds with a large volume per atom in our tests, it missed measured formation enthalpies by 0.06 eV per atom and volumes by 1.7% on average. Its competing phases and elements may have used any of our builds. Put on one zero, their energies agreed within 0.13 meV per atom in nine of ten, but about one magnetic run in fifty ended in another state."}}, "run_times": {"relaxation_and_ground_state": ["The learned potential PET-MAD, first guess at the structure, which DFT may not use (8 atoms): 11 s on 4 vCPUs (AMD EPYC).", "r²SCAN+rVV10 single point, 4 runs (8 atoms): from 10 s (54 k-points) to 14 s (36 k-points, spin-polarised) on 4 vCPUs (AMD EPYC), summing to 49 s.", "r²SCAN+rVV10 relaxation, 2 runs (8 atoms): 21 s (36 k-points, 7 steps) and 35 s (72 k-points, 8 steps) on 4 vCPUs (AMD EPYC).", "r²SCAN+rVV10 single point with band energies (8 atoms, 96 k-points, bands at 109 k-points): 13 s on 16 vCPUs (AMD EPYC).", "r²SCAN+rVV10 single point with band energies, 3 runs (8 atoms, 96 k-points): from 13 s (bands at 7 k-points) to 22 s (bands at 18 k-points) on 4 vCPUs (AMD EPYC), summing to 50 s.", "r²SCAN+rVV10+SOC single point with band energies (8 atoms, 54 k-points, bands at 15 k-points): 13 s on 16 vCPUs (AMD EPYC).", "Together these used 18 vCPU-minutes."]}}